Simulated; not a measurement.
{"formula": "KVO2(IO3)2", "space_group": "P2_1/c", "property": "Bader charges", "method": {"name": "r²SCAN, with Bader's analysis of the density", "program": "our DFT code", "known_error": "In our tests on over 100 crystals, our DFT code's and VASP's mean charges of an element differed by 0.01 e in the median, and by about 0.3 e at most, in perchlorates, where our DFT code's match a calculation with all the electrons."}, "notes": ["Sites are numbered by element in the order of the structure's list, and are given only where an element's atoms differ by 0.05 e or more.", "A Bader charge is not an oxidation state: in a salt it's usually smaller, and in an alloy it also counts how the atoms share the space.", "Our own script averages the atoms' charges, and gives any maximum of the density on a bond between two like atoms of a non-metal or metalloid to those atoms.", "The values leave out spin–orbit coupling.", "The remaining notes are on the crystal's structure and ground state.", "In a chromate or an alkali metal's vanadate, the gap in r²SCAN can be too wide, as four were by 15 to 23% in our tests."], "structure": {"cell": {"a": 9.475, "b": 5.212, "c": 16.266, "beta": 110}, "sites": [["K", "4e", 0.0839, 0.2232, 0.4082], ["V", "4e", 0.2977, 0.721, 0.3128], ["I", "4e", 0.225, 0.2248, 0.1781], ["I", "4e", 0.4382, 0.681, 0.0719], ["O", "4e", 0.0716, 0.2369, 0.0777], ["O", "4e", 0.1535, 0.5494, 0.7242], ["O", "4e", 0.1578, 0.0339, 0.7396], ["O", "4e", 0.2607, 0.6774, 0.4022], ["O", "4e", 0.2991, 0.6907, 0.1253], ["O", "4e", 0.3804, 0.1237, 0.5169], ["O", "4e", 0.3953, 0.0593, 0.3366], ["O", "4e", 0.4513, 0.5634, 0.3207]], "relaxed_in": "r²SCAN", "starting_structure": "a measured one from the Crystallography Open Database"}, "values": {"mean_charges_e": {"K": 0.91, "V": 2.26, "I": 2.7, "O": -1.07}, "charges_of_unlike_sites_e": {"O1": -1.1, "O2": -1.13, "O3": -1.12, "O4": -0.91, "O5": -1.12, "O6": -1.13, "O7": -1.15, "O8": -0.92}, "mean_basin_volumes_Å3": {"K": 20.8, "V": 7.1, "I": 16.5, "O": 16.0}}, "ground_state": {"method": "r²SCAN", "program": "our DFT code", "energy_above_hull_meV_per_atom": 0, "magnetic_order": "none"}, "run_times": {"this_property": ["Our DFT code, r²SCAN single point with Bader charges (48 atoms, 60 k-points): 38 s on 16 vCPUs (AMD EPYC)."]}}